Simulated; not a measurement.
{"property": "how strain changes a hop's barrier", "host": "germanium", "formula": "Ge", "defect": "an interstitial Be", "symbol": "Be_i", "method": "Plane-wave PAW DFT, in a supercell of 256 sites with one k-point away from Γ, Gaussian smearing of 0.01 eV and no symmetry, at 0 K and without vibrations, dispersion or spin–orbit coupling. The starts are the lowest form and the highest saddle of the lowest path for long-range travel that a search with elastic bands had found in r²SCAN, without strain and with an older build. r²SCAN relaxed the atoms to 0.005 eV/Å without strain, and to 0.01 at each strain of the series. The saddle, to twice those forces, came from a minimum-mode search that tested its curvature and order once but not its ends, and was mostly followed by relaxations across that mode and our own Newton steps along it. HSE06 and PBEsol each moved the atoms again, without strain. Each method has its own lattice and elastic constants, and its cutoff's middle is 450 eV in r²SCAN, 390 eV in HSE06 and 390 eV in PBEsol. Each relaxed cell was searched for lower electronic states. A strained one starts from the unstrained structure and magnetic order, so another form may come lower under strain. Dipoles come from the stress less the perfect supercell's, averaged over the defect's own symmetry. Charged formation energies have Kumagai and Oba's correction, with r²SCAN's static permittivity and its slope in the strain. Their dipoles take the band edge's own slope, in place of the program's estimated offset. A barrier is a plain difference of energies.", "known_error": "This kind missed its check against measurements. The main methods missed five measured migration volumes, all small, by 93% of their mean size on average. Only one was in a host with a gap, germanium, where r²SCAN has the right sign but over twice the size. No saddle's anisotropy was checked. A migration volume can depend on the supercell's size, mostly in oxides and Ge. In r²SCAN a larger supercell changed 13 of 77 migration volumes by over 10% and 0.5 Å³, with a median of 19% among those. Ten of them were among the 32 in oxides, and two among the five in Ge.", "definitions": "Strain and stress are positive in tension. The conventional cell's a lies along x and its b in the plane of x and y, and tensors are listed as xx, yy, zz, yz, xz and xy. The elastic dipole is minus the formation energy's slope in the strain, with the atoms' chemical potentials fixed. The relaxation volume is that energy's slope in the pressure, where 1 Å³ is 6.24 meV/GPa. It's the crystal's change of volume at a fixed number of sites. An atom's listed neighbours are only its nearest, and may leave out bonds that are over about a tenth longer. A charged defect's values depend on where its electrons go, and have the Fermi level tied to the valence band's top unless they name the conduction band. Where a strain splits either edge, dipoles and slopes take its mean. Germanium's gap and conduction edge are taken at L, as in the real crystal, though a method can put Γ lower. The barrier is the saddle's energy over the lowest form's, which needn't lie beside it, and leaves out the defect's formation. The migration dipole is the saddle's less the mean over the lowest form's orientations, and a positive migration volume means that pressure raises the barrier. Under biaxial strain the crystal is a film on the named plane with a free face, and under uniaxial stress a bar along the named direction with free sides, both by linear elasticity. Slopes are for the printed orientation under each equivalent plane or direction. The series takes at each sign the one that lowers the energy most, as if the defect could turn, and does so for the form and the saddle separately, so it gives the easiest copy of this hop, which needn't be enough for long-range travel. The barrier's slopes hold only while a strain splits the lowest form's orientations by less than kT.", "notes": ["In this host relaxation volumes, and the slopes that follow from them, depend on the supercell's size. In r²SCAN a larger supercell changed 9 of 13 tested states' relaxation volumes in this host by 12 to 36%.", "This charge needn't be the stable one at a given Fermi level."], "host_crystal": {"space_group": "Fd-3m", "a_b_c_Å": {"r²SCAN": [5.676, 5.676, 5.676], "HSE06": [5.686, 5.686, 5.686], "PBEsol": [5.676, 5.676, 5.676]}, "volume_per_atom_Å3": {"r²SCAN": 22.86, "HSE06": 22.98, "PBEsol": 22.85}, "bulk_modulus_GPa": {"r²SCAN": 72, "HSE06": 72, "PBEsol": 68}, "elastic_constants_in_r²SCAN_GPa": {"C11": 127, "C12": 44, "C44": 67}, "band_gap_eV": {"r²SCAN": 0.43, "HSE06": 0.74, "PBEsol": 0.09}, "gap_under_pressure_meV_per_GPa": {"r²SCAN": 46.5, "HSE06": 50.6, "PBEsol": 44.1}}, "lowest_form": {"charge": 2, "net_spin_μB": 0, "structure_in_r²SCAN": {"point_group_within_0.04_Å": "-3m", "in_words": "One Be lies between the sites, with 6 Ge at 2.42 Å.", "nearest_atoms_Å": ["Be 0.00 0.00 0.00", "Ge -0.71 -2.20 -0.71", "Ge 0.71 2.20 0.71", "Ge 2.20 0.71 -0.71", "Ge 0.71 -0.71 -2.20", "Ge -0.71 0.71 2.20", "Ge -2.20 -0.71 0.71"]}, "Bader_charges_and_volumes_in_r²SCAN": "Be +1.57 e and 3.2 Å³", "elastic_dipole_eV": {"r²SCAN": [5.7, 5.7, 5.7, -1.1, 1.1, -1.1], "HSE06": [5.4, 5.4, 5.4, -1.1, 1.1, -1.1], "PBEsol": [5.4, 5.4, 5.4, -1.0, 1.0, -1.0]}, "relaxation_volume_Å3": {"r²SCAN": 12.8, "HSE06": 11.9, "PBEsol": 12.8}, "relaxation_volume_with_the_Fermi_level_at_the_conduction_band_Å3": {"r²SCAN": 27.7, "HSE06": 28.2, "PBEsol": 27.0}}, "saddle": {"charge": 2, "net_spin_μB": 0, "structure_in_r²SCAN": {"point_group_within_0.04_Å": "3m", "in_words": "One Be lies between the sites, with 4 Ge at 2.46 to 2.60 Å and 3 Ge at 2.79 Å.", "nearest_atoms_Å": ["Be 0.00 0.00 0.00", "Ge 1.36 1.36 1.54", "Ge 1.36 -1.54 -1.36", "Ge -1.54 1.36 -1.36", "Ge -1.50 -1.50 1.50", "Ge -0.08 -0.08 -2.79", "Ge 2.79 -0.08 0.08", "Ge -0.08 2.79 0.08"]}, "Bader_charges_and_volumes_in_r²SCAN": "Be +1.50 e and 3.7 Å³", "elastic_dipole_eV": {"r²SCAN": [4.4, 4.4, 4.4, 0.0, 0.0, 0.0], "HSE06": [4.0, 4.0, 4.0, 0.0, 0.0, 0.0], "PBEsol": [4.3, 4.3, 4.3, 0.0, 0.0, 0.0]}, "relaxation_volume_Å3": {"r²SCAN": 9.9, "HSE06": 8.8, "PBEsol": 10.0}, "relaxation_volume_with_the_Fermi_level_at_the_conduction_band_Å3": {"r²SCAN": 24.8, "HSE06": 25.0, "PBEsol": 24.2}}, "hop": {"largest_moves_between_its_ends": "Be by (-1.4, 0.0, 1.4) Å", "barrier_eV": {"r²SCAN": 0.13, "HSE06": 0.11, "PBEsol": 0.05}, "migration_dipole_eV": {"r²SCAN": [-1.3, -1.3, -1.3, 0.0, 0.0, 0.0], "HSE06": [-1.4, -1.4, -1.4, 0.0, 0.0, 0.0], "PBEsol": [-1.2, -1.2, -1.2, 0.0, 0.0, 0.0]}, "migration_volume_Å3": {"r²SCAN": -3.0, "HSE06": -3.1, "PBEsol": -2.8}, "slopes_of_the_barrier": {"meV_per_%_of_biaxial_strain": {"(0 0 1), (0 1 0), (1 0 0)": {"r²SCAN": 17, "HSE06": 18, "PBEsol": 14}}, "meV_per_%_of_strain_under_uniaxial_stress": {"[1 1 0], [1 -1 0], [1 0 -1], [0 1 1], [1 0 1], [0 1 -1]": {"r²SCAN": 8, "HSE06": 9, "PBEsol": 7}}}, "classical_rates_with_an_assumed_prefactor_of_1e13_per_s": {"at_400_°C": "A method's barrier is under 3 kT, so such a rate doesn't apply."}}, "agreement_of_the_methods": "Each of the defect's volumes and slopes has 3 methods. Of the 7 that aren't close to zero, they agree on every sign, and their range is a median 12% of the largest size.", "series_in_r²SCAN": {"hydrostatic_pressure": {"volume_change_%": [-1.5, 0.0, 1.5], "pressure_GPa": [1.12, 0.0, -1.04], "lowest_form": {"mean_distance_from_Be_to_its_6_nearest_Ge_Å": [2.411, 2.421, 2.432]}, "saddle": {"mean_distance_from_Be_to_its_4_nearest_Ge_Å": [2.487, 2.497, 2.507]}, "barrier_eV": [0.113, 0.133, 0.153]}, "biaxial_strain_on_(0 0 1)_unless_another_is_named": {"strain_%": [-2.0, -1.0, 0.0, 1.0, 2.0], "stress_GPa": [-3.03, -1.46, 0.0, 1.35, 2.52], "volume_change_per_unit_strain": 1.3, "lowest_form": {"mean_distance_from_Be_to_its_6_nearest_Ge_Å": [2.404, 2.412, 2.421, 2.43, 2.439]}, "saddle": {"mean_distance_from_Be_to_its_4_nearest_Ge_Å": [2.491, 2.489, 2.497, 2.506, 2.515]}, "barrier_eV": [0.093, 0.114, 0.133, 0.148, 0.159]}, "uniaxial_stress_along_[1 1 0]_unless_another_is_named": {"strain_%": [-1.0, 0.0, 1.0], "stress_GPa": [-1.42, 0.0, 1.34], "volume_change_per_unit_strain": 0.64, "lowest_form": {"direction": ["[1 1 0]", null, "[1 -1 0]"], "mean_distance_from_Be_to_its_6_nearest_Ge_Å": [2.414, 2.421, 2.423]}, "saddle": {"direction": ["[1 1 0]", null, "[1 -1 0]"], "mean_distance_from_Be_to_its_4_nearest_Ge_Å": [2.493, 2.497, 2.501]}, "barrier_eV": [0.135, 0.133, 0.152]}}, "run_times": ["r²SCAN relaxation and search for lower states of the perfect supercell, in the DFT code (256 atoms): 252 s on 32 vCPUs (AMD EPYC).", "r²SCAN relaxation and search for lower states, in the DFT code (257 atoms): 283 s on 32 vCPUs (AMD EPYC).", "r²SCAN relaxations and searches for lower states under strain of the perfect supercell, in the DFT code, 4 runs (256 atoms): 372 to 753 s each on 32 vCPUs (AMD EPYC).", "r²SCAN relaxations and searches for lower states under strain, in the DFT code (257 atoms): 3,103 s on 32 vCPUs (Intel Xeon).", "r²SCAN saddle search and search for lower states, in the DFT code (257 atoms): 3,049 s on 32 vCPUs (Intel Xeon).", "r²SCAN saddle searches and searches for lower states under strain, in the DFT code (257 atoms): 4,067 s on 32 vCPUs (Intel Xeon).", "HSE06 relaxation and search for lower states of the perfect supercell, in the DFT code (256 atoms): 84 s on one H200.", "HSE06 relaxation and search for lower states, in the DFT code (257 atoms): 82 s on one H200.", "HSE06 saddle search and search for lower states, in the DFT code (257 atoms): 96 s on one H200.", "PBEsol relaxation and search for lower states of the perfect supercell, in the DFT code (256 atoms): 150 s on 32 vCPUs (AMD EPYC).", "PBEsol relaxation and search for lower states, in the DFT code (257 atoms): 366 s on 32 vCPUs (Intel Xeon).", "PBEsol saddle search and search for lower states, in the DFT code (257 atoms): 289 s on 32 vCPUs (Intel Xeon)."]}